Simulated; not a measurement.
{"material": "Hf0.5Zr0.5O2 with Si on 6.25% of the cation sites and uncompensated vacancies on 1.56% of the O sites, stress-free", "series": ["Hf0.5Zr0.5O2 with 2 Si on cation sites and n uncompensated anion vacancies, in a cell of 32 formula units, stress-free: the number n changes", "Hf0.5Zr0.5O2 with n Si on cation sites and 1 uncompensated anion vacancy, in a cell of 32 formula units, stress-free: the number n changes", "Fluorite oxides with 2 Si on cation sites and 1 uncompensated anion vacancy, in a cell of 32 formula units, stress-free: the host changes", "Hf0.5Zr0.5O2 with 2 X on cation sites and 1 uncompensated anion vacancy, in a cell of 32 formula units, stress-free: the element X changes"], "method": "Plane-wave PAW DFT in our DFT code, with static nuclei, in a neutral periodic cell of 32 formula units, Hf15Zr15Si2O63. Structures were searched with the learned potential PET-MAD, which also proposed the steps, and relaxed on r²SCAN+rVV10's forces at the k-point (¼, ¼, ¼). Values in r²SCAN, PBEsol and LDA are each relaxed again in that functional, on its own lattice, and HSE06's are single points on the r²SCAN+rVV10 structures. Energies, gaps and charges are taken on four k-points that include Γ, after a search for lower electronic states, which also tries spin in the main method, and in the others if the gap is narrow. A gap is between the last filled and the first empty level there, a defect's included. The smooth cutoff is centred at 570 eV, or 510 eV in HSE06. The cell's edges are free and its angles held, but for the monoclinic phase's own. The polar phase's long axis is a, its polar and spacer layers alternate along b, and its polar axis is c. Space groups are those of the pure oxides. Each phase was tested for a plateau by relaxing its atoms further, towards 0.001 eV/Å, and then its cell if they moved, and any fall of over 0.5 meV per formula unit was kept. The cations are in one fixed quasi-random arrangement. Coordinations are Hoppe's effective ones, with their weighted bond lengths. Uncompensated vacancies were put in one at a time, and r²SCAN+rVV10 tried each on every distinct site of each stress-free phase. The search for the tetragonal phase leans against forms in which Hf and Zr lose their eighth bond, and of two searches for a sevenfold phase, one that keeps it whole is preferred to one that half collapses. Two cells' levels are lined up by the mean electrostatic potential at their O atoms. There is no vibrational, surface or interface energy.", "known_errors": ["The checks against measurements give mean differences, for r²SCAN+rVV10 unless another method is named. Our marks were set beforehand. A value's is in brackets, and changes between compositions or stresses have to be within 50% of their size, with 80% going the right way.", "The polar phase's lattice constants, against measured ones of HfO2 with Ce, Y or Zr and of ZrO2: 0.6% off on 16 values (mark 1%). This met our marks.", "The HSE06 gap, against a film of Hf0.5Zr0.5O2: 6% too high on 1 value (mark 10%). This met our marks.", "The tetragonal phase's energy over the monoclinic's at 0 K, against the heats of that change in hot HfO2 and ZrO2: 28% too high on 2 values (mark 30%); the change is 98% off. This missed our marks.", "Whether the dopants with which one lab found a high remanent polarisation (Y, La, Sr, Ba, Nd, Sm and Er) favour polar over monoclinic HfO2, at 6.25%, more than those with a low one (Al, Ga, In, Mg, Co and Ni): 42 of 42 pairs go the right way. This met our marks. The order within either group wasn't tested.", "Which way HfO2's phases move with more Y, Sr, Ba, Mg or Ce, against experiment: 5 of 6 go the right way. This met our marks. The wrong one is Mg's.", "Other dopants weren't checked, nor the effects of vacancies or strain.", "VASP's r²SCAN+rVV10 differs by 6% on 23 energies (of 36 meV per formula unit on average).", "In undoped crystals, on 33 energies (of 47 meV per formula unit on average), the differences from the RPA are 6% for r²SCAN+rVV10, 33% for r²SCAN, 13% for PBEsol, 35% for LDA and 50% for HSE06.", "A doped cell's stress-free phases are searched twice, the second time harder. So a lower form may remain.", "Another quasi-random arrangement of the dopants changed 84 energies between phases by 24% on average, and 28 meV per formula unit at most."], "doubts": ["Some of these results are doubtful; see the notes after them."], "energy_over_the_polar_phase_meV_per_formula_unit": {"monoclinic (P2₁/c)": {"r²SCAN+rVV10": -35.5, "r²SCAN": -49.3, "PBEsol": -51.2, "LDA": -42.0, "HSE06": -61.0, "methods_agree_on_the_sign": "yes"}, "antipolar orthorhombic (Pbca)": {"r²SCAN+rVV10": 22.2, "r²SCAN": 31.2, "PBEsol": 22.2, "LDA": 14.7, "HSE06": 35.7, "methods_agree_on_the_sign": "yes"}, "tetragonal (P4₂/nmc)": {"r²SCAN+rVV10": -17.4, "r²SCAN": -12.7, "PBEsol": -8.8, "LDA": -20.3, "HSE06": -12.5, "methods_agree_on_the_sign": "yes"}}, "lowest_of_these": {"r²SCAN+rVV10": "monoclinic", "r²SCAN": "monoclinic", "PBEsol": "monoclinic", "LDA": "monoclinic", "HSE06": "monoclinic"}, "changes": {"from": "Hf0.5Zr0.5O2 with Si on 6.25% of the cation sites, stress-free", "the monoclinic (P2₁/c) phase's energy over the polar phase's, in meV per formula unit": {"r²SCAN+rVV10": 0.3, "r²SCAN": 0.1, "PBEsol": -0.7, "LDA": -0.9, "HSE06": -0.5, "methods_agree_on_the_sign": "too close to tell"}, "the antipolar orthorhombic (Pbca) phase's energy over the polar phase's, in meV per formula unit": {"r²SCAN+rVV10": 7.2, "r²SCAN": 5.9, "PBEsol": 7.5, "LDA": 7.7, "HSE06": 5.7, "methods_agree_on_the_sign": "yes"}, "the tetragonal (P4₂/nmc) phase's energy over the polar phase's, in meV per formula unit": {"r²SCAN+rVV10": 7.5, "r²SCAN": 6.9, "PBEsol": 9.5, "LDA": 8.6, "HSE06": 7.1, "methods_agree_on_the_sign": "yes", "note": "In the other case the tetragonal cell has lost many of its eighth bonds."}, "the polar phase's gap, in eV": {"r²SCAN+rVV10": -1.61, "r²SCAN": -1.62, "PBEsol": -1.43, "LDA": -1.5, "HSE06": -1.94, "methods_agree_on_the_sign": "yes"}, "the polar phase's last filled and first empty levels, in eV": {"HSE06": [1.85, -0.09]}}, "phases": {"polar orthorhombic (Pca2₁)": {"search": "The last vacancy had 64 distinct sites, and r²SCAN+rVV10 refined 6.", "r²SCAN+rVV10": {"a_b_c_A": [5.272, 5.021, 5.044], "volume_per_cation_site_A3": 33.38, "by_element": {"Si": {"coordination": 4.4, "bond_A": 1.747, "bader_charge_e": 2.68}, "Hf": {"coordination": 6.4, "bond_A": 2.116, "bader_charge_e": 2.73}, "Zr": {"coordination": 6.4, "bond_A": 2.136, "bader_charge_e": 2.67}, "O": {"coordination": 3.1, "bond_A": 2.086, "bader_charge_e": -1.37}}, "mean_anion_shifts_from_fluorite_A": {"tetragonal_along_a": 0.376, "polar_along_c": 0.211, "antipolar_along_c": 0.23}, "rms_shift_from_the_pure_phase_A": 0.26}, "r²SCAN": {"a_b_c_A": [5.295, 5.032, 5.057]}, "PBEsol": {"a_b_c_A": [5.261, 5.018, 5.037]}, "LDA": {"a_b_c_A": [5.207, 4.981, 4.997]}, "gap_eV": {"r²SCAN+rVV10": 2.88, "r²SCAN": 2.9, "PBEsol": 2.53, "LDA": 2.45, "HSE06": 3.69}, "lowest_sites_found": [{"what": "anion vacancy", "bonded_sites": ["Si", "Zr", "Zr"], "nearest_dopant_A": 2.1}]}, "monoclinic (P2₁/c)": {"search": "The last vacancy had 64 distinct sites, and r²SCAN+rVV10 refined 6.", "r²SCAN+rVV10": {"a_b_c_A": [5.338, 5.117, 5.108], "angles_deg": [90.0, 90.0, 99.5], "volume_per_cation_site_A3": 34.4, "by_element": {"Si": {"coordination": 3.9, "bond_A": 1.752, "bader_charge_e": 2.64}, "Hf": {"coordination": 6.5, "bond_A": 2.117, "bader_charge_e": 2.71}, "Zr": {"coordination": 6.4, "bond_A": 2.126, "bader_charge_e": 2.68}, "O": {"coordination": 3.1, "bond_A": 2.086, "bader_charge_e": -1.37}}}, "r²SCAN": {"a_b_c_A": [5.355, 5.133, 5.119], "angles_deg": [90.0, 90.0, 99.6]}, "PBEsol": {"a_b_c_A": [5.322, 5.111, 5.114], "angles_deg": [90.0, 90.0, 99.8]}, "LDA": {"a_b_c_A": [5.271, 5.068, 5.075], "angles_deg": [90.0, 90.0, 99.8]}, "gap_eV": {"r²SCAN+rVV10": 2.89, "r²SCAN": 2.87, "PBEsol": 2.5, "LDA": 2.44, "HSE06": 3.69}, "last_filled_and_first_empty_levels'_shifts_from_the_polar_phase_eV": {"HSE06": [0.01, 0.01]}, "lowest_sites_found": [{"what": "anion vacancy", "bonded_sites": ["Hf", "Si", "Zr"], "nearest_dopant_A": 2.1}]}, "antipolar orthorhombic (Pbca)": {"search": "The last vacancy had 64 distinct sites, and r²SCAN+rVV10 refined 6.", "r²SCAN+rVV10": {"a_b_c_A": [5.196, 4.996, 5.052], "volume_per_cation_site_A3": 32.79, "by_element": {"Si": {"coordination": 4.6, "bond_A": 1.76, "bader_charge_e": 3.27}, "Hf": {"coordination": 6.8, "bond_A": 2.131, "bader_charge_e": 2.73}, "Zr": {"coordination": 6.5, "bond_A": 2.139, "bader_charge_e": 2.61}, "O": {"coordination": 3.2, "bond_A": 2.089, "bader_charge_e": -1.37}}}, "r²SCAN": {"a_b_c_A": [5.205, 5.01, 5.069]}, "PBEsol": {"a_b_c_A": [5.19, 4.991, 5.045]}, "LDA": {"a_b_c_A": [5.151, 4.951, 5.0]}, "gap_eV": {"r²SCAN+rVV10": 1.71, "r²SCAN": 1.7, "PBEsol": 1.32, "LDA": 1.26, "HSE06": 2.35}, "last_filled_and_first_empty_levels'_shifts_from_the_polar_phase_eV": {"HSE06": [1.14, -0.21]}, "lowest_sites_found": [{"what": "anion vacancy", "bonded_sites": ["Zr", "Zr", "Zr", "Zr"], "nearest_dopant_A": 4.0}]}, "tetragonal (P4₂/nmc)": {"search": "The last vacancy had 64 distinct sites, and r²SCAN+rVV10 refined 6.", "r²SCAN+rVV10": {"a_b_c_A": [5.192, 5.054, 5.035], "volume_per_cation_site_A3": 33.03, "by_element": {"Si": {"coordination": 4.0, "bond_A": 1.672, "bader_charge_e": 3.3}, "Hf": {"coordination": 6.4, "bond_A": 2.127, "bader_charge_e": 2.74}, "Zr": {"coordination": 6.4, "bond_A": 2.142, "bader_charge_e": 2.62}, "O": {"coordination": 3.0, "bond_A": 2.072, "bader_charge_e": -1.38}}, "rms_shift_from_the_pure_phase_A": 0.26, "share_of_Hf_and_Zr_with_eight_bonds_of_those_that_vacancies_allow": 0.69}, "r²SCAN": {"a_b_c_A": [5.215, 5.066, 5.046]}, "PBEsol": {"a_b_c_A": [5.179, 5.05, 5.028]}, "LDA": {"a_b_c_A": [5.118, 5.007, 4.991]}, "gap_eV": {"r²SCAN+rVV10": 1.46, "r²SCAN": 1.46, "PBEsol": 1.12, "LDA": 1.05, "HSE06": 2.14}, "last_filled_and_first_empty_levels'_shifts_from_the_polar_phase_eV": {"HSE06": [1.64, 0.09]}, "lowest_sites_found": [{"what": "anion vacancy", "bonded_sites": ["Si", "Zr", "Zr", "Zr"], "nearest_dopant_A": 2.4}]}, "non-polar orthorhombic (Pbcn)": {"not_found": "The Pbcn phase wasn't found with fewer vacancies, so there was no cell to put these in."}}, "r²SCAN+rVV10_structure_of_the_polar_phase": {"cell_A": [[10.544, 0.0, 0.0], [0.0, 10.042, 0.0], [0.0, 0.0, 10.088]], "fractional_positions": {"Si": "0.0694 0.9387 0.9652; 0.2141 0.4986 0.2637", "Hf": "0.0136 0.0130 0.5071; 0.9815 0.2334 0.7630; 0.0082 0.5041 0.4965; 0.9888 0.7669 0.2635; 0.2602 0.2435 0.5042; 0.2577 0.7325 0.4778; 0.4865 0.2580 0.2553; 0.4771 0.2454 0.7548; 0.5260 0.5138 0.9957; 0.5173 0.5026 0.4996; 0.4882 0.7474 0.2464; 0.7245 0.0090 0.7541; 0.7648 0.2444 0.0044; 0.7656 0.2409 0.5042; 0.7748 0.7530 0.0032", "Zr": "0.9834 0.2366 0.2453; 0.0204 0.5084 0.0103; 0.9831 0.7402 0.7435; 0.2366 0.0159 0.2442; 0.2409 0.9974 0.7549; 0.2656 0.2655 0.0205; 0.2270 0.5073 0.7402; 0.2698 0.7342 0.9970; 0.4996 0.0080 0.0040; 0.5103 0.0106 0.4969; 0.4769 0.7388 0.7363; 0.7337 0.0198 0.2429; 0.7423 0.5130 0.2532; 0.7364 0.5101 0.7500; 0.7558 0.7493 0.5022", "O": "0.1428 0.1567 0.1374; 0.1130 0.1409 0.3853; 0.1375 0.1417 0.6387; 0.0806 0.0855 0.8877; 0.0797 0.4107 0.1883; 0.1851 0.4100 0.4158; 0.0655 0.4001 0.6659; 0.1739 0.3975 0.9102; 0.1822 0.6075 0.1268; 0.1064 0.6244 0.3576; 0.1290 0.6426 0.6138; 0.1132 0.6444 0.8772; 0.0766 0.9035 0.1293; 0.1546 0.8833 0.3840; 0.0725 0.9022 0.6676; 0.3888 0.1295 0.1331; 0.3579 0.1083 0.3800; 0.3849 0.1065 0.6315; 0.3391 0.1237 0.8847; 0.3168 0.3800 0.1905; 0.4305 0.3383 0.4357; 0.3165 0.3447 0.6750; 0.4325 0.3508 0.9319; 0.4214 0.6466 0.0941; 0.3400 0.6011 0.3383; 0.3786 0.6056 0.6027; 0.3624 0.6062 0.8599; 0.3292 0.8679 0.1486; 0.4162 0.8436 0.4127; 0.3120 0.8404 0.6508; 0.4052 0.8657 0.8903; 0.6294 0.1550 0.1243; 0.6120 0.1492 0.3747; 0.6323 0.1447 0.6259; 0.5912 0.1342 0.8748; 0.5717 0.4175 0.1775; 0.6816 0.4074 0.4266; 0.5657 0.4087 0.6781; 0.6849 0.4098 0.9236; 0.6590 0.6452 0.1238; 0.6044 0.6432 0.3740; 0.6312 0.6396 0.6221; 0.6127 0.6519 0.8712; 0.5710 0.9114 0.1721; 0.6728 0.9097 0.4207; 0.5667 0.9026 0.6656; 0.6757 0.9096 0.9307; 0.8751 0.1169 0.1272; 0.8640 0.1073 0.3779; 0.8852 0.1052 0.6258; 0.8345 0.1316 0.8607; 0.8313 0.3614 0.1663; 0.9259 0.3441 0.4201; 0.8208 0.3431 0.6753; 0.9378 0.3432 0.9308; 0.9141 0.6309 0.1284; 0.8608 0.6192 0.3772; 0.8823 0.6052 0.6240; 0.8643 0.6140 0.8790; 0.8237 0.8511 0.1821; 0.9234 0.8496 0.4352; 0.8141 0.8419 0.6822; 0.9389 0.8596 0.9193"}}, "notes_on_the_results": {"doubts": ["The cell that is listed as tetragonal is so only on average. It has distorted with the cell's own period, and only 69% of the Hf and Zr that could have eight bonds keep them. An undistorted tetragonal phase would lie higher."]}, "run_times": ["one phase's search with PET-MAD, and its r²SCAN+rVV10 relaxations in our DFT code, 5 runs (96 atoms): 204 to 823 s each on 4 vCPUs (AMD EPYC).", "one phase's search with PET-MAD, and its r²SCAN+rVV10 relaxations in our DFT code, 5 runs (96 atoms): 282 to 672 s each on 8 vCPUs (AMD EPYC).", "r²SCAN+rVV10 single points in our DFT code with a vacancy on each distinct site, and relaxations with steps from PET-MAD, 4 runs (95 atoms): 2,216 to 2,786 s each on 8 vCPUs (AMD EPYC, Intel Xeon).", "tighter r²SCAN+rVV10 relaxations of the phases in our DFT code, 4 runs (95 atoms): 65 to 150 s each on 8 vCPUs (AMD EPYC, Intel Xeon).", "r²SCAN+rVV10 single points in our DFT code, with a search for lower electronic states and Bader charges (95 atoms): 7,038 s on 8 vCPUs (Intel Xeon).", "the phases, bands and saddle relaxed again in r²SCAN, in our DFT code, with steps from PET-MAD (95 atoms): 14,140 s on 8 vCPUs (AMD EPYC 9755).", "tighter r²SCAN relaxations of the phases in our DFT code (95 atoms): 351 s on 8 vCPUs (AMD EPYC 9755).", "r²SCAN single points in our DFT code, with a search for lower electronic states (95 atoms): 844 s on 8 vCPUs (AMD EPYC 9755).", "the phases, bands and saddle relaxed again in PBEsol, in our DFT code, with steps from PET-MAD (95 atoms): 6,972 s on 8 vCPUs (Intel Xeon).", "tighter PBEsol relaxations of the phases in our DFT code (95 atoms): 527 s on 8 vCPUs (Intel Xeon).", "PBEsol single points in our DFT code, with a search for lower electronic states (95 atoms): 191 s on 8 vCPUs (AMD EPYC).", "the phases, bands and saddle relaxed again in LDA, in our DFT code, with steps from PET-MAD (95 atoms): 5,580 s on 8 vCPUs (AMD EPYC).", "tighter LDA relaxations of the phases in our DFT code (95 atoms): 279 s on 8 vCPUs (Intel Xeon).", "LDA single points in our DFT code, with a search for lower electronic states (95 atoms): 148 s on 8 vCPUs (AMD EPYC 9755).", "HSE06 single points in our DFT code, with a search for lower electronic states (95 atoms): 114 s on one H100."]}